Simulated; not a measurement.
{"formula": "La8Rh5Ir", "space_group": "I-4", "property": "relaxed structure and formation energy", "method": {"name": "r²SCAN", "program": "dft", "known_error": "On alloys and other crystals with few anions or none in our tests, it missed measured formation enthalpies by 0.05 eV per atom and volumes by 1.5% on average. Its competing phases and elements may have used any of our builds. Put on one zero, their energies agreed within 0.13 meV per atom in nine of ten, but about one magnetic run in fifty ended in another state."}, "notes": ["A learned potential took the relaxation's first steps, and DFT finished it. No distortion of lower symmetry was looked for, except any that an order of spins or orbitals brings, so the crystal may be unstable against one.", "The values with spin–orbit coupling rest on a further run, with no atom moved. All the others leave it out.", "The hull is built from a list of measured and predicted phases of these elements, in the same method. Most of those were relaxed by a learned potential and then loosely by DFT, which in a few left the potential's cell as it was.", "In our tests the cohesive energies of 22 transition metals missed by 0.4 eV per atom on average, and a compound carries its elements' errors in proportion.", "The states at the Fermi level are averaged over about 0.1 eV.", "A label such as La1 counts that element's sites, in the structure's order.", "The formation energy is relative to double hcp La, fcc Rh and fcc Ir.", "Our list of phases has no other structure of this formula, so none was compared."], "structure": {"cell": {"a": 8.995, "c": 8.991}, "sites": [["La", "8g", 0.0516, 0.3043, 0.9305], ["La", "8g", 0.0544, 0.197, 0.3225], ["Rh", "2a", 0, 0, 0], ["Rh", "8g", 0.1238, 0.2502, 0.6274], ["Ir", "2c", 0, 0.5, 0.25]], "relaxed_in": "r²SCAN", "before_relaxation": {"source": "a calculated one from the Alexandria database", "space_group": "I-4", "cell": {"a": 9.005, "c": 8.999}, "sites": [["La", "8g", 0.0551, 0.3074, 0.9335], ["La", "8g", 0.0573, 0.194, 0.3191], ["Rh", "2a", 0, 0, 0], ["Rh", "8g", 0.1243, 0.25, 0.6271], ["Ir", "2c", 0, 0.5, 0.25]]}}, "values": {"formation_energy_eV_per_atom": -0.741, "energy_above_hull_meV_per_atom": 5, "cohesive_energy_eV_per_atom": 5.44, "band_gap_eV": 0.0, "states_at_fermi_level_per_eV_per_atom": 0.71, "unenhanced_sommerfeld_coefficient_mJ_per_K2_per_mol_of_atoms": 1.68, "density_g_per_cm3": 8.3, "volume_Å3_per_atom": 25.98, "magnetic_order": "none", "formation_energy_with_spin_orbit_eV_per_atom": -0.733, "band_gap_with_spin_orbit_eV": 0.0, "states_at_fermi_level_with_spin_orbit_per_eV_per_atom": 0.69, "dimensions_of_bonding": 3, "is_polar": false, "nearest_neighbours_Å": {"La–Ir": 2.84, "La–Rh": 2.84}, "neighbours": {"La1": "5 Rh (3 at 2.84 to 2.85 and 2 at 3.42 to 3.45 Å), 1 Ir at 3.40 Å and 5 La at 3.64 to 3.90 Å", "La2": "1 Ir at 2.84 Å, 5 Rh (2 at 2.85 and 3 at 3.41 to 3.43 Å) and 5 La at 3.65 to 3.90 Å", "Rh1": "8 La (4 at 2.85 and 4 at 3.43 Å)", "Rh2": "8 La (4 at 2.84 to 2.85 and 4 at 3.41 to 3.45 Å)", "Ir": "8 La (4 at 2.84 and 4 at 3.40 Å)"}, "lowest_mixture_of_other_formulas": [{"formula": "La4Rh3", "space_group": "I-43d", "share_of_atoms": 0.5, "formation_energy_eV_per_atom": -0.736, "structure_is_from": "the Materials Project"}, {"formula": "LaRh", "space_group": "P6_3/mmc", "share_of_atoms": 0.286, "formation_energy_eV_per_atom": -0.812, "structure_is_from": "Alexandria"}, {"formula": "La2Ir", "space_group": "Pnma", "share_of_atoms": 0.214, "formation_energy_eV_per_atom": -0.685, "structure_is_from": "Alexandria"}], "energy_above_that_mixture_meV_per_atom": 5}, "notes_on_the_results": {"notes": ["The relaxed crystal is itself among the listed phases, one from Alexandria.", "No lower state came from starting with parallel spins."]}, "run_times": {"relaxation_and_ground_state": ["The learned potential PET-MAD, first guess at the structure, which DFT may not use (14 atoms): 17 s on 4 vCPUs (AMD EPYC).", "r²SCAN single point, 2 runs (14 atoms): 16 s (96 k-points, light settings) and 23 s (3×3×3 k-mesh, spin-polarised) on 4 vCPUs (AMD EPYC).", "r²SCAN single point, 3 runs (14 atoms): from 15 s (96 k-points, spin-polarised, light settings) to 17 s (256 k-points) on 16 vCPUs (AMD EPYC), summing to 47 s.", "r²SCAN relaxation (14 atoms, 108 k-points, 5 steps): 20 s on 16 vCPUs (AMD EPYC).", "r²SCAN single point with band energies (14 atoms, 108 k-points, bands at 87 k-points): 29 s on 16 vCPUs (AMD EPYC).", "r²SCAN single point with density of states (14 atoms, 4×4×4 k-mesh, 8×8×8 k-mesh for the density of states): 22 s on 16 vCPUs (AMD EPYC).", "r²SCAN+SOC single point with density of states (14 atoms, 4×4×4 k-mesh, 8×8×8 k-mesh for the density of states): 83 s on 16 vCPUs (AMD EPYC).", "Together these used 57 vCPU-minutes."]}}